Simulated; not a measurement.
{"material": "Fd-3m HfMo₂(100) on Fm-3m YSe(100)", "family": "joints between two conductors", "design": {"substrate": "YSe", "film": "HfMo2", "fit": 1}, "method": "One abrupt interface between two stoichiometric slabs in vacuum, at 0 K, with the film strained to the substrate. Indices are on the axes of each space group's standard setting. Each crystal was relaxed beforehand in r²SCAN+rVV10 in VASP. The learned potential PET-MAD ranked its faces and endings, and with D3 chose the arrangement, and but for magnetic metals and some other magnets set the film's thinning and inner displacements and each slab's far face, which DFT holds as they are. r²SCAN+rVV10 in our DFT code (PAW, 480 eV, dipole correction) relaxed up to 6 Å on each side of the interface, and the same atoms of each slab alone, for up to three pairs of endings. The values are those of the pair with the highest work of separation less the cost of its two cuts, which is the potential's less what the bare slabs gain in DFT.", "check_against_measurements": {"summary": "The works were compared with published values for 30 pairs. The 6 pairs of solid elements, whose values rest on estimated surface energies, were 0.27 J/m² off (root mean square), but the 24 of a metal on a carbide, nitride or boride, mostly measured as liquid drops and then raised by 28% (the median by which the solid metals' calculated surface energies exceed their liquids' measured surface tensions), were 1.3 J/m² too high on average, and their differences hardly beat predicting none (1.15 against 1.26 J/m²). The work functions of 41 faces, nearly all of elements, were 0.31 eV off, and 0.11 eV too low on average. Works between other compounds, and the distance, are unchecked. About a fifth of the library was added after this comparison: most of its magnets, ordered alloys and semimetals, every crystal of over 24 atoms, and those with Pr, Nd or a noble gas.", "properties": {"work of separation": {"bar": "missed, with an error in a change of 1.18 J/m², against a bar of 0.45 and 1.44 for predicting no change", "least_change_taken_as_resolved": "1.45 J/m²"}, "contact potential": {"bar": "missed, with an error in a change of 0.41 eV, against a bar of 0.30 and 0.82 for predicting no change", "least_change_taken_as_resolved": "0.45 eV"}}}, "warnings": ["Nothing tests how far the two crystals would react in time, or whether this interface could be grown. Other faces, endings or oxygen contents can give very different values."], "caution": "Some of these results are doubtful; see the notes after them.", "substrate": {"formula": "YSe", "space_group": "Fm-3m", "lattice_lengths_A": [5.742, 5.742, 5.742], "face": "(100)", "cells_in_the_ending": 1, "outer_planes_before_relaxing": "YSe, YSe at 2.9 Å", "on_the_relaxed_bare_face": "each element's outermost atom lies at a depth of 0.0 Å for Se and 0.5 Å for Y", "bare_work_function_eV": 2.73}, "film": {"formula": "HfMo2", "space_group": "Fd-3m", "lattice_lengths_A": [7.535, 7.535, 7.535], "face": "(100)", "cells_in_the_ending": 1, "outer_planes_before_relaxing": "Mo₂, Hf at 0.9 Å, Mo₂ at 1.9 Å, Hf at 2.8 Å", "on_the_relaxed_bare_face": "each element's outermost atom lies at a depth of 0.0 Å for Mo and 0.9 Å for Hf", "note": "The lattice lengths are the unstrained crystal's, and the bare levels the strained film's.", "bare_work_function_eV": 3.73}, "fit": "5 cells of HfMo₂(100) on 8 of YSe(100), with [031] along [001], in 131.9 Å² and 185 atoms; the film is strained by −3.6% and −3.6% in the plane and +4.0% along its normal", "values": {"work_of_separation_J_per_m2": 2.11, "shortest_distance_across_A": 2.54, "contact_potential_eV": 1.0}, "standard_errors": {}, "definitions": {"work_of_separation_J_per_m2": "The energy to part the interface into two relaxed slabs, with the film still strained.", "shortest_distance_across_A": "The shortest distance between an atom of the substrate and one of the film.", "contact_potential_eV": "The film's work function less the substrate's, on the bare faces that join."}, "search": ["the learned potential PET-MAD, with D3's dispersion, relaxed 30 placings of 3 pairs of endings, and has a work of separation of 2.18 J/m² for this one", "YSe ends, before relaxing and in one cell of its face, in YSe, YSe at 2.9 Å", "HfMo₂ ends, before relaxing and in one cell of its face, in Mo₂, Hf at 0.9 Å, Mo₂ at 1.9 Å, Hf at 2.8 Å"], "other_endings": ["in the same DFT with HfMo₂ ending in Hf, Mo₂ at 0.9 Å, Hf at 1.9 Å, Mo₂ at 2.8 Å, which ranks 0.18 J/m² behind: contact potential +1.19 eV and work of separation 1.91 J/m², with a bare work function of 3.92 eV for HfMo₂ and Hf–Se nearest across (its joined cell's furthest atom, of Y, moved 0.55 Å)", "in the same DFT with HfMo₂ ending in Mo, Hf at 0.9 Å, Mo₂ at 1.9 Å, Hf at 2.8 Å (the cut goes through a plane of Mo₂, and leaves it partly filled, with Mo), which ranks 0.23 J/m² behind: contact potential +1.19 eV and work of separation 2.11 J/m², with a bare work function of 3.92 eV for HfMo₂ and Mo–Se nearest across (its joined cell's furthest atom, of Mo, moved 2.46 Å; less sure, for a rearranged joined cell and a rearranged bare slab)"], "bonding": "shortest distance across 2.54 Å (Mo–Se, the film's atom first); contacts within 1.17 times their covalent radii and 0.7 Å of both atoms' shortest: Mo–Se 8.3 per nm² at 2.54–3.13 Å, Mo–Y 12.9 per nm² at 2.85–3.60 Å, Hf–Y 3.8 per nm² at 3.15–3.55 Å, Hf–Se 0.8 per nm² at 3.26 Å", "structure": {"cell_A": [[8.12, 8.12, 0.0], [-8.12, 8.12, 0.0], [0.0, 0.0, 40.32]], "symbols": "Y Se Y Se Y Se Y Se Y Se Y Se Y Se Y Se Y Se Y Se Y Se Y Se Y Se Y Se Y Se Y Se Y Se Y Se Y Se Y Se Y Se Y Se Y Se Y Se Y Se Y Se Y Se Y Se Y Se Y Se Y Se Y Se Y Se Y Se Y Se Y Se Y Se Y Se Y Se Y Se Hf Mo Mo Hf Mo Mo Hf Mo Mo Hf Mo Mo Hf Mo Mo Hf Mo Mo Hf Mo Mo Hf Mo Mo Hf Mo Mo Hf Mo Mo Hf Mo Mo Hf Mo Mo Hf Mo Mo Hf Mo Mo Hf Mo Mo Hf Mo Mo Hf Mo Mo Hf Mo Mo Hf Mo Mo Hf Mo Mo Hf Mo Mo Hf Mo Mo Hf Mo Mo Hf Mo Mo Hf Mo Mo Hf Mo Mo Hf Mo Mo Hf Mo Mo Hf Mo Mo Hf Mo Mo Hf Mo Mo Hf Mo Mo Hf Mo Mo Hf Mo Mo Hf Mo Mo", "substrate_atoms": 80, "positions_from_the_learned_potential_A": [[4.06, 12.18, 7.31], [-2.03, 6.09, 6.91], [-2.03, 6.08, 9.88], [4.06, 12.18, 10.03], [4.06, 12.18, 12.82], [-2.03, 6.09, 12.82], [-2.07, 6.07, 15.64], [4.04, 12.14, 15.75], [4.01, 11.7, 19.61], [-2.29, 6.02, 18.44], [-4.06, 8.12, 7.31], [-2.03, 10.15, 6.91], [-2.03, 10.14, 9.88], [-4.06, 8.12, 10.03], [-4.06, 8.12, 12.82], [-2.03, 10.15, 12.82], [-1.99, 10.18, 15.69], [-4.03, 8.16, 15.78], [-4.03, 8.39, 18.92], [-1.8, 10.26, 18.63], [-0.0, 16.24, 7.31], [-6.09, 10.15, 6.91], [-6.09, 10.14, 9.88], [-0.0, 16.23, 10.03], [0.0, 0.0, 12.82], [-6.09, 10.15, 12.82], [2.07, 2.07, 15.66], [-8.07, 8.15, 15.66], [-7.88, 8.23, 18.48], [2.08, 2.25, 18.5], [-0.0, 4.06, 7.31], [2.03, 6.09, 6.91], [2.03, 6.08, 9.88], [-0.0, 4.06, 10.03], [-0.0, 4.06, 12.82], [2.03, 6.09, 12.82], [1.99, 6.05, 15.71], [-0.04, 4.03, 15.65], [-0.27, 3.94, 18.5], [1.91, 5.87, 18.6], [-0.0, 8.12, 7.31], [2.03, 10.15, 6.91], [2.03, 10.14, 9.88], [-0.0, 8.12, 10.03], [0.0, 8.12, 12.82], [2.03, 10.15, 12.82], [2.01, 10.12, 15.64], [-0.03, 8.1, 15.76], [-0.06, 7.87, 18.83], [1.88, 10.1, 18.42], [-0.0, 12.18, 7.31], [2.03, 14.21, 6.91], [2.03, 14.2, 9.88], [-0.0, 12.18, 10.03], [0.0, 12.18, 12.82], [-6.09, 6.09, 12.82], [-6.04, 6.11, 15.69], [0.03, 12.21, 15.75], [-0.13, 12.63, 19.56], [-5.9, 6.1, 18.6], [-4.06, 12.18, 7.31], [-2.03, 14.21, 6.91], [-2.03, 14.2, 9.88], [-4.06, 12.18, 10.03], [-4.06, 12.18, 12.82], [-2.03, 14.21, 12.82], [-1.98, 14.25, 15.65], [-4.01, 12.22, 15.65], [-3.88, 12.31, 18.47], [6.15, 6.31, 18.49], [4.06, 8.12, 7.31], [6.09, 10.15, 6.91], [6.09, 10.14, 9.88], [4.06, 8.12, 10.03], [4.06, 8.12, 12.82], [-2.03, 2.03, 12.82], [6.07, 10.1, 15.75], [4.03, 8.09, 15.69], [3.82, 7.99, 18.57], [6.05, 9.89, 18.76], [-3.19, 5.8, 33.41], [2.89, 11.87, 32.66], [-2.74, 2.92, 32.66], [-5.62, 6.59, 31.62], [-3.59, 4.56, 30.68], [3.72, 10.24, 30.68], [1.69, 12.28, 29.74], [-1.97, 5.37, 28.75], [-4.4, 6.18, 28.75], [4.12, 11.46, 27.79], [1.28, 11.06, 26.81], [2.09, 13.49, 26.81], [-3.18, 5.77, 25.85], [2.92, 11.85, 24.89], [-2.74, 2.95, 24.84], [-5.63, 6.57, 23.95], [-3.53, 4.58, 22.9], [3.74, 10.3, 22.93], [1.71, 12.24, 22.17], [-1.78, 5.57, 20.91], [-4.4, 6.19, 21.04], [1.69, 4.17, 33.41], [-0.36, 2.13, 32.66], [-5.99, 9.42, 32.66], [-0.75, 4.97, 31.62], [1.28, 2.94, 30.68], [0.47, 0.5, 30.68], [-1.56, 2.53, 29.74], [2.9, 3.75, 28.75], [0.47, 4.56, 28.75], [0.87, 1.72, 27.79], [6.15, 9.43, 26.81], [-1.16, 3.75, 26.81], [1.68, 4.15, 25.86], [-0.34, 2.13, 24.81], [-6.06, 9.41, 24.89], [-0.72, 4.99, 23.89], [1.29, 2.93, 22.9], [0.43, 0.49, 22.86], [-1.44, 2.65, 21.84], [2.86, 3.35, 20.91], [0.57, 4.98, 20.99], [3.31, 9.05, 33.41], [1.26, 7.0, 32.66], [3.76, 6.17, 32.66], [0.88, 9.84, 31.62], [2.91, 7.81, 30.68], [2.1, 5.37, 30.68], [0.06, 7.4, 29.74], [4.53, 8.62, 28.75], [2.09, 9.43, 28.75], [2.5, 6.59, 27.79], [-0.35, 6.18, 26.81], [0.47, 8.62, 26.81], [3.33, 9.03, 25.84], [1.31, 7.02, 24.91], [3.72, 6.16, 24.85], [0.88, 9.86, 23.96], [2.89, 7.8, 22.93], [2.1, 5.34, 22.94], [0.08, 7.52, 22.13], [4.6, 8.79, 21.2], [1.97, 9.58, 20.97], [0.06, 15.54, 33.41], [-1.98, 13.49, 32.66], [0.51, 12.67, 32.66], [5.75, 8.22, 31.62], [-0.34, 14.3, 30.68], [-1.15, 11.87, 30.68], [4.93, 5.78, 29.74], [-6.84, 6.99, 28.75], [6.96, 7.81, 28.75], [-0.75, 13.09, 27.79], [4.53, 4.56, 26.81], [5.34, 7.0, 26.81], [0.04, 15.53, 25.83], [-1.98, 13.5, 24.81], [0.45, 12.7, 24.88], [5.75, 8.22, 23.87], [-0.39, 14.29, 22.83], [-1.17, 11.87, 22.89], [4.81, 5.68, 21.88], [-6.76, 6.86, 21.07], [6.74, 7.6, 20.92], [-1.56, 10.67, 33.41], [-3.61, 8.62, 32.66], [-1.12, 7.79, 32.66], [-3.99, 11.46, 31.62], [-1.97, 9.43, 30.68], [-2.78, 7.0, 30.68], [-4.81, 9.03, 29.74], [-0.34, 10.24, 28.75], [-2.78, 11.05, 28.75], [-2.37, 8.21, 27.79], [-5.22, 7.81, 26.81], [-4.4, 10.24, 26.81], [-1.57, 10.67, 25.85], [-3.61, 8.61, 24.92], [-1.15, 7.81, 24.92], [-4.02, 11.44, 23.9], [-2.0, 9.45, 23.02], [-2.74, 6.99, 22.99], [-4.82, 8.91, 22.12], [-0.39, 10.12, 21.05], [-2.91, 10.9, 20.98]], "relaxed_positions_A": [[4.06, 12.18, 7.31], [-2.03, 6.09, 6.91], [-2.03, 6.08, 9.88], [4.06, 12.18, 10.03], [4.06, 12.18, 12.82], [-2.03, 6.09, 12.82], [-2.07, 6.07, 15.72], [4.04, 12.13, 15.7], [4.03, 11.65, 19.72], [-2.32, 6.0, 18.49], [-4.06, 8.12, 7.31], [-2.03, 10.15, 6.91], [-2.03, 10.14, 9.88], [-4.06, 8.12, 10.03], [-4.06, 8.12, 12.82], [-2.03, 10.15, 12.82], [-2.01, 10.19, 15.79], [-4.03, 8.16, 15.76], [-3.97, 8.39, 18.84], [-1.76, 10.28, 18.67], [-0.0, 16.24, 7.31], [-6.09, 10.15, 6.91], [-6.09, 10.14, 9.88], [-0.0, 16.23, 10.03], [0.0, 0.0, 12.82], [-6.09, 10.15, 12.82], [2.06, 2.07, 15.73], [-8.07, 8.14, 15.64], [-7.86, 8.19, 18.47], [2.07, 2.21, 18.57], [-0.0, 4.06, 7.31], [2.03, 6.09, 6.91], [2.03, 6.08, 9.88], [-0.0, 4.06, 10.03], [0.0, 4.06, 12.82], [2.03, 6.09, 12.82], [1.98, 6.03, 15.78], [-0.05, 4.02, 15.65], [-0.29, 3.91, 18.5], [1.91, 5.83, 18.68], [-0.0, 8.12, 7.31], [2.03, 10.15, 6.91], [2.03, 10.14, 9.88], [-0.0, 8.12, 10.03], [0.0, 8.12, 12.82], [2.03, 10.15, 12.82], [2.0, 10.11, 15.7], [-0.04, 8.08, 15.74], [-0.04, 7.88, 18.72], [1.88, 10.14, 18.43], [-0.0, 12.18, 7.31], [2.03, 14.21, 6.91], [2.03, 14.2, 9.88], [-0.0, 12.18, 10.03], [0.0, 12.18, 12.82], [-6.09, 6.09, 12.82], [-6.05, 6.13, 15.74], [0.03, 12.21, 15.72], [-0.16, 12.66, 19.65], [-5.89, 6.04, 18.58], [-4.06, 12.18, 7.31], [-2.03, 14.21, 6.91], [-2.03, 14.2, 9.88], [-4.06, 12.18, 10.03], [-4.06, 12.18, 12.82], [-2.03, 14.21, 12.82], [-1.98, 14.26, 15.71], [-4.03, 12.21, 15.62], [-3.87, 12.26, 18.43], [6.11, 6.3, 18.56], [4.06, 8.12, 7.31], [6.09, 10.15, 6.91], [6.09, 10.14, 9.88], [4.06, 8.12, 10.03], [4.06, 8.12, 12.82], [-2.03, 2.03, 12.82], [6.06, 10.07, 15.82], [4.02, 8.08, 15.7], [3.76, 7.98, 18.58], [6.05, 9.85, 18.83], [-3.19, 5.81, 33.45], [2.89, 11.88, 32.7], [-2.74, 2.94, 32.7], [-5.62, 6.61, 31.67], [-3.59, 4.57, 30.73], [3.72, 10.26, 30.72], [1.69, 12.29, 29.79], [-1.97, 5.38, 28.8], [-4.4, 6.2, 28.79], [4.12, 11.48, 27.84], [1.28, 11.07, 26.86], [2.09, 13.5, 26.86], [-3.18, 5.78, 25.87], [2.92, 11.87, 24.9], [-2.74, 2.97, 24.88], [-5.62, 6.58, 23.96], [-3.52, 4.59, 22.9], [3.75, 10.29, 22.92], [1.72, 12.24, 22.15], [-1.74, 5.56, 20.92], [-4.41, 6.22, 20.98], [1.69, 4.19, 33.45], [-0.36, 2.14, 32.7], [-5.99, 9.43, 32.7], [-0.75, 4.98, 31.67], [1.28, 2.95, 30.73], [0.47, 0.51, 30.72], [-1.56, 2.55, 29.79], [2.9, 3.76, 28.8], [0.47, 4.57, 28.79], [0.87, 1.73, 27.84], [6.15, 9.44, 26.86], [-1.16, 3.76, 26.86], [1.69, 4.16, 25.87], [-0.33, 2.14, 24.86], [-6.05, 9.42, 24.91], [-0.71, 5.0, 23.92], [1.3, 2.94, 22.89], [0.43, 0.5, 22.86], [-1.41, 2.67, 21.88], [2.84, 3.45, 20.91], [0.61, 5.01, 20.96], [3.31, 9.06, 33.45], [1.26, 7.01, 32.7], [3.76, 6.18, 32.7], [0.88, 9.85, 31.67], [2.91, 7.82, 30.73], [2.1, 5.39, 30.72], [0.06, 7.42, 29.79], [4.53, 8.63, 28.8], [2.09, 9.44, 28.79], [2.5, 6.6, 27.84], [-0.35, 6.2, 26.86], [0.47, 8.63, 26.86], [3.32, 9.04, 25.87], [1.3, 7.03, 24.92], [3.72, 6.19, 24.88], [0.86, 9.87, 23.98], [2.91, 7.84, 22.91], [2.12, 5.38, 22.95], [0.1, 7.5, 22.11], [4.68, 8.81, 21.21], [1.91, 9.6, 20.96], [0.06, 15.55, 33.45], [-1.98, 13.51, 32.7], [0.51, 12.68, 32.7], [5.75, 8.23, 31.67], [-0.34, 14.32, 30.73], [-1.15, 11.88, 30.72], [4.93, 5.79, 29.79], [-6.84, 7.01, 28.8], [6.96, 7.82, 28.79], [-0.75, 13.1, 27.84], [4.53, 4.57, 26.86], [5.34, 7.01, 26.86], [0.05, 15.53, 25.85], [-1.98, 13.5, 24.85], [0.45, 12.7, 24.89], [5.75, 8.24, 23.89], [-0.38, 14.31, 22.84], [-1.19, 11.87, 22.89], [4.85, 5.68, 21.9], [-6.71, 6.83, 21.05], [6.74, 7.61, 20.91], [-1.56, 10.68, 33.45], [-3.61, 8.63, 32.7], [-1.12, 7.81, 32.7], [-3.99, 11.48, 31.67], [-1.97, 9.45, 30.73], [-2.78, 7.01, 30.72], [-4.81, 9.04, 29.79], [-0.34, 10.25, 28.8], [-2.78, 11.07, 28.79], [-2.37, 8.23, 27.84], [-5.22, 7.82, 26.86], [-4.4, 10.26, 26.86], [-1.58, 10.68, 25.87], [-3.6, 8.62, 24.92], [-1.16, 7.82, 24.93], [-4.03, 11.45, 23.9], [-2.02, 9.44, 22.96], [-2.75, 7.0, 22.94], [-4.86, 8.92, 22.07], [-0.41, 10.09, 21.03], [-2.97, 10.91, 20.97]], "largest_force_eV_per_A": 0.019}, "notes_on_the_results": {"warnings": ["The joined cell has rearranged, moving an atom of Y in YSe by 1.3 Å, and another search could end elsewhere."]}, "run_times": ["structure search with the learned potential PET-MAD and D3 (185 atoms): 310 s on 16 vCPUs (Intel Xeon).", "r²SCAN+rVV10 relaxation of a slab in our DFT code, 9 runs (80 to 185 atoms): 136 to 4,036 s each on 16 vCPUs (Intel Xeon).", "r²SCAN+rVV10 single point of a slab in our DFT code, 3 runs (185 atoms): 414 to 769 s each on 60 vCPUs (AMD EPYC, Intel Xeon).", "r²SCAN+rVV10 single point of a slab in our DFT code, 4 runs (80 to 105 atoms): 178 to 790 s each on 16 vCPUs (Intel Xeon)."]}